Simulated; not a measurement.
{"material": "amorphous SiO₂/largely crystalline HfO₂ with an oxide layer of 75% Be and 25% Ta", "family": "dipole layers between amorphous silica and largely crystalline hafnia", "design": {"dopant": "Be", "codopant": "Ta", "share": 25}, "added_cations_1e14_per_cm2": {"Be": 5.44, "Ta": 1.81}, "method": "Learned potentials made this structure. NEP89 quenched the two films, and PET-MAD relaxed them, and then, with every mass set to 25 u, melted the middle of the stack at 5000 K, held it at 3200 K for 4.5 ps, cooled it to 1400 K in 9 ps and then to 100 K, and relaxed it. r²SCAN at 500 eV (PAW, Γ point, dipole correction) then relaxed it for up to 12 steps, towards 0.12 eV/Å. Atoms tagged 0 stayed where the potentials put them, and those tagged 2 moved as one body. The undoped stacks' and crystalline oxides' values were calculated beforehand in the DFT code, with the same PAW files. A threshold shift is the vacuum step of a blank, which is the same stack with a layer of HfO₂, less this stack's.", "check_against_measurements": "This method missed its check: for six elements, differences between mean shifts were 0.32 V off, where 0.25 was allowed and predicting no change gives 0.44. That supports a large change's direction, and not its size. The other quantities are unchecked. No measured shift was compared for Be.", "limits": "There is no silicon channel, gate metal or fixed charge, and the layer was put at the interface by hand. The potentials have no explicit long-range electrostatics. PET-MAD's energies favour large dipoles more than r²SCAN's do, so it probably exaggerates differences between layers. The slab's free faces can set its gap. The melt's height is fixed by an assumed volume for each oxide, which the added thickness mostly repeats.", "note": "This is one small glass. Its step scatters from glass to glass by 0.6 to 1.2 V, depending on the layer, so only the mean of many is a prediction. A state's shares are as the DFT code divides it among the atoms, and another division would give other shares.", "zero_of_the_shifts": "The blank only adds HfO₂ to HfO₂, which should shift nothing, yet its vacuum step lies 0.26 ± 0.05 V from that of the stack with no layer, for an unknown cause. So the zero of these shifts is unsure by about that much, and those from the blank were mostly more negative than the measured ones.", "threshold_shift_of_all_cells_V": {"mean": 0.172, "standard_error": 0.075, "cells": 128, "mean_from_the_stack_with_no_layer": 0.437}, "r2SCAN": {"vacuum_step_hafnia_less_silica_eV": -1.419, "slab_gap_eV": 3.99, "highest_filled_state_shares": {"O": 0.95, "Si": 0.0, "Hf": 0.05, "Be": 0.0, "Ta": 0.0}, "lowest_empty_state_shares": {"O": 0.35, "Si": 0.01, "Hf": 0.11, "Be": 0.01, "Ta": 0.52}, "threshold_shift_V": -0.439, "largest_force_left_eV_per_angstrom": 0.102, "dopants": {"Be": {"effective_coordination_number": 2.99, "oxygen_bond_angstrom": 1.569, "share_of_its_oxygens_on_Si": 0.5, "share_of_its_oxygens_on_Hf": 0.5}, "Ta": {"effective_coordination_number": 5.05, "oxygen_bond_angstrom": 1.951, "share_of_its_oxygens_on_Si": 0.3, "share_of_its_oxygens_on_Hf": 0.6}}, "Si_O_Si_bridges": 42, "oxygens_on_one_Si": 12, "O_O_bonds": 0}, "structure_from_the_learned_potentials": {"cell_angstrom": [10.5, 10.5, 28.0], "elements": "O O Si O Si O O O O O Si Si O O O O O O O Si O O Si O O O O O Si O O O O Si O Si O Si O O Si O O O Si O O O Si O Si Si Si Si Si O O O O O O O O O Si Si Si Si O Si O Si Hf O O O Hf Hf O O O O O O Hf Hf O O O O O O O O O O O O O O O Hf Hf O O Hf Hf O O Hf Hf O O O Hf O O Hf Hf Hf O Hf O O O O O Hf O O Hf Hf O Hf O O O O Hf Hf O O Hf Hf Be Be Be O O O O Be O Ta O O Be O O Ta Be O O", "tags": "0001001101111000001110110011010100000101011001001011111111001111100000001122122121212221211112212222221121111222212211221121211222112111121211121111111111111111111", "positions_angstrom": [[3.497, 2.172, 6.284], [4.709, 10.22, 8.611], [0.591, 2.062, 8.645], [7.689, 2.718, 9.319], [2.102, 1.363, 6.294], [1.678, 7.81, 5.186], [0.826, 1.927, 10.238], [3.196, 2.866, 10.623], [9.574, 1.588, 8.302], [8.303, 0.673, 10.691], [6.979, 4.065, 9.769], [0.27, 6.114, 11.835], [5.644, 3.628, 10.594], [1.025, 2.388, 5.628], [9.637, 4.157, 6.377], [4.038, 8.484, 5.838], [7.383, 0.137, 8.253], [5.687, 0.768, 6.444], [5.788, 6.628, 9.959], [4.36, 3.314, 9.641], [10.25, 6.1, 10.306], [10.448, 8.305, 8.919], [3.774, 9.582, 9.9], [7.7, 5.131, 10.78], [1.365, 6.654, 7.566], [8.922, 6.267, 7.997], [8.183, 7.647, 10.157], [2.548, 8.421, 9.693], [2.509, 8.99, 5.944], [9.132, 10.39, 13.09], [2.26, 10.498, 5.418], [2.929, 0.323, 10.483], [4.19, 7.248, 8.214], [8.236, 1.189, 9.121], [9.948, 6.637, 5.651], [6.011, 10.142, 7.585], [7.526, 5.428, 5.957], [4.323, 6.222, 9.471], [5.747, 3.474, 6.358], [3.345, 6.086, 13.512], [4.978, 2.168, 6.898], [1.361, 7.336, 12.109], [9.644, 6.1, 12.976], [4.911, 2.234, 8.541], [9.001, 5.64, 6.505], [2.888, 7.288, 17.228], [5.216, 6.1, 6.318], [1.629, 1.094, 7.842], [2.222, 1.639, 11.048], [0.963, 3.523, 8.005], [2.554, 6.196, 12.113], [9.437, 7.082, 9.299], [6.304, 10.491, 14.452], [1.404, 2.192, 14.01], [7.097, 6.658, 10.847], [3.987, 4.729, 8.902], [2.573, 3.359, 14.453], [1.446, 4.964, 11.986], [6.573, 4.87, 8.411], [2.074, 9.091, 7.496], [6.621, 0.882, 12.998], [4.781, 9.072, 11.062], [8.242, 2.548, 12.71], [2.0, 1.54, 12.632], [8.249, 0.928, 12.299], [6.244, 4.941, 6.804], [4.938, 7.596, 6.846], [1.471, 7.997, 8.492], [6.199, 8.6, 7.118], [1.042, 6.544, 5.967], [1.518, 5.007, 5.684], [0.704, 3.779, 6.403], [9.75, 9.079, 18.717], [7.743, 0.001, 15.256], [6.357, 6.469, 20.999], [9.857, 3.946, 20.809], [6.488, 3.8, 18.625], [8.107, 5.353, 21.291], [8.103, 9.232, 22.745], [8.157, 10.361, 19.151], [6.357, 3.944, 20.807], [1.04, 5.95, 15.265], [2.857, 6.468, 21.001], [8.095, 2.503, 18.974], [4.606, 5.354, 21.291], [1.105, 0.106, 21.277], [8.11, 6.794, 22.811], [8.323, 5.083, 19.125], [9.856, 1.225, 20.991], [9.807, 10.34, 17.146], [0.867, 7.852, 18.598], [9.374, 8.245, 14.799], [4.596, 5.047, 19.042], [4.604, 9.233, 22.749], [4.607, 6.793, 22.814], [0.892, 5.106, 19.049], [6.354, 9.196, 20.796], [4.605, 3.98, 22.76], [9.857, 6.471, 20.989], [4.604, 1.538, 22.806], [9.857, 9.199, 20.794], [6.357, 7.943, 22.382], [4.807, 6.582, 17.518], [4.836, 2.553, 18.538], [2.857, 9.194, 20.795], [6.693, 4.521, 15.407], [9.89, 3.564, 18.782], [1.175, 2.538, 18.907], [2.48, 4.737, 17.038], [1.105, 5.354, 21.29], [9.857, 7.941, 22.376], [1.107, 3.98, 22.762], [1.106, 1.537, 22.808], [2.878, 2.183, 17.109], [2.857, 7.942, 22.382], [2.856, 1.22, 20.99], [8.642, 4.41, 14.791], [4.426, 0.872, 17.192], [9.856, 2.687, 22.389], [6.356, 2.686, 22.387], [1.222, 1.174, 15.232], [1.105, 1.097, 17.261], [8.105, 3.979, 22.764], [9.886, 2.425, 17.101], [2.855, 3.944, 20.806], [4.46, 10.318, 19.069], [5.842, 8.132, 16.944], [4.605, 0.104, 21.275], [1.102, 6.792, 22.811], [6.356, 1.221, 20.993], [8.174, 1.174, 17.355], [2.997, 3.534, 18.63], [8.106, 1.537, 22.81], [2.817, 8.892, 18.682], [1.094, 10.326, 19.123], [5.985, 3.522, 13.932], [9.507, 6.178, 16.891], [1.105, 9.232, 22.748], [1.086, 6.26, 17.411], [8.106, 0.107, 21.276], [6.372, 0.296, 17.527], [6.942, 2.964, 16.728], [6.322, 9.076, 18.631], [2.856, 2.686, 22.385], [5.618, 8.63, 12.194], [9.196, 3.379, 13.737], [8.934, 9.733, 14.466], [5.075, 0.604, 15.251], [4.619, 5.33, 15.722], [7.359, 6.542, 14.766], [6.04, 8.999, 13.749], [6.698, 2.518, 13.151], [3.505, 6.283, 10.85], [9.341, 6.399, 14.879], [6.609, 7.31, 12.257], [0.107, 3.023, 13.693], [8.154, 6.271, 18.015], [6.686, 5.523, 17.387], [8.119, 7.81, 18.529], [2.814, 5.052, 15.065], [6.752, 7.568, 13.812], [4.615, 7.817, 19.126], [2.77, 10.145, 17.121]]}, "structure_after_r2SCAN": {"cell_angstrom": [10.5, 10.5, 28.0], "elements": "O O Si O Si O O O O O Si Si O O O O O O O Si O O Si O O O O O Si O O O O Si O Si O Si O O Si O O O Si O O O Si O Si Si Si Si Si O O O O O O O O O Si Si Si Si O Si O Si Hf O O O Hf Hf O O O O O O Hf Hf O O O O O O O O O O O O O O O Hf Hf O O Hf Hf O O Hf Hf O O O Hf O O Hf Hf Hf O Hf O O O O O Hf O O Hf Hf O Hf O O O O Hf Hf O O Hf Hf Be Be Be O O O O Be O Ta O O Be O O Ta Be O O", "tags": "0001001101111000001110110011010100000101011001001011111111001111100000001122122121212221211112212222221121111222212211221121211222112111121211121111111111111111111", "positions_angstrom": [[3.497, 2.172, 6.284], [4.709, 10.22, 8.611], [0.591, 2.062, 8.645], [7.682, 2.701, 9.349], [2.102, 1.363, 6.294], [1.678, 7.81, 5.186], [0.811, 1.93, 10.229], [3.189, 2.844, 10.6], [9.574, 1.588, 8.302], [8.338, 0.592, 10.637], [6.974, 4.056, 9.764], [0.271, 6.093, 11.75], [5.638, 3.625, 10.589], [1.025, 2.388, 5.628], [9.637, 4.157, 6.377], [4.038, 8.484, 5.838], [7.383, 0.137, 8.253], [5.687, 0.768, 6.444], [5.818, 6.636, 9.905], [4.355, 3.311, 9.634], [10.289, 6.036, 10.215], [10.448, 8.305, 8.919], [3.762, 9.56, 9.859], [7.705, 5.112, 10.769], [1.365, 6.654, 7.566], [8.922, 6.267, 7.997], [8.221, 7.627, 10.164], [2.541, 8.394, 9.685], [2.509, 8.99, 5.944], [9.123, 10.373, 13.053], [2.26, 10.498, 5.418], [2.904, 0.304, 10.389], [4.19, 7.248, 8.214], [8.236, 1.189, 9.121], [9.948, 6.637, 5.651], [6.011, 10.142, 7.585], [7.526, 5.428, 5.957], [4.343, 6.221, 9.458], [5.747, 3.474, 6.358], [3.313, 6.202, 13.467], [4.978, 2.168, 6.898], [1.312, 7.359, 11.996], [9.582, 6.062, 12.815], [4.911, 2.234, 8.541], [9.001, 5.64, 6.505], [2.757, 7.173, 16.951], [5.216, 6.1, 6.318], [1.629, 1.094, 7.842], [2.219, 1.604, 10.985], [0.963, 3.523, 8.005], [2.544, 6.273, 12.061], [9.458, 7.07, 9.282], [6.194, 10.467, 14.276], [1.31, 2.137, 13.84], [7.114, 6.64, 10.81], [3.988, 4.728, 8.903], [2.483, 3.295, 14.259], [1.481, 4.994, 11.971], [6.573, 4.87, 8.411], [2.074, 9.091, 7.496], [6.575, 0.81, 12.824], [4.76, 9.053, 11.013], [8.173, 2.499, 12.553], [1.99, 1.431, 12.549], [8.235, 0.87, 12.225], [6.244, 4.941, 6.804], [4.938, 7.596, 6.846], [1.471, 7.997, 8.492], [6.199, 8.6, 7.118], [1.042, 6.544, 5.967], [1.518, 5.007, 5.684], [0.704, 3.779, 6.403], [9.6, 8.952, 18.427], [7.615, -0.015, 15.104], [6.209, 6.329, 20.709], [9.709, 3.806, 20.519], [6.335, 3.683, 18.355], [7.959, 5.214, 21.001], [7.955, 9.093, 22.455], [8.032, 10.243, 18.861], [6.209, 3.805, 20.517], [0.893, 5.873, 15.046], [2.709, 6.329, 20.711], [7.941, 2.401, 18.708], [4.458, 5.215, 21.001], [0.957, -0.034, 20.987], [7.962, 6.654, 22.521], [8.172, 4.973, 18.861], [9.708, 1.086, 20.701], [9.665, 10.205, 16.843], [0.734, 7.748, 18.326], [9.205, 8.169, 14.665], [4.442, 4.93, 18.767], [4.456, 9.094, 22.459], [4.459, 6.654, 22.524], [0.784, 4.981, 18.792], [6.206, 9.057, 20.506], [4.457, 3.84, 22.47], [9.709, 6.332, 20.699], [4.456, 1.398, 22.516], [9.709, 9.06, 20.504], [6.209, 7.804, 22.092], [4.675, 6.475, 17.26], [4.684, 2.45, 18.274], [2.709, 9.055, 20.505], [6.551, 4.418, 15.156], [9.723, 3.463, 18.5], [1.001, 2.429, 18.642], [2.336, 4.639, 16.784], [0.958, 5.214, 21.0], [9.709, 7.802, 22.086], [0.959, 3.84, 22.472], [0.958, 1.398, 22.518], [2.716, 2.083, 16.873], [2.709, 7.803, 22.092], [2.708, 1.081, 20.7], [8.534, 4.343, 14.575], [4.271, 0.789, 16.951], [9.709, 2.548, 22.099], [6.208, 2.547, 22.097], [1.062, 1.104, 15.025], [0.949, 0.992, 17.031], [7.957, 3.84, 22.474], [9.722, 2.302, 16.837], [2.707, 3.805, 20.516], [4.3, 10.199, 18.791], [5.691, 8.04, 16.655], [4.457, -0.035, 20.985], [0.954, 6.653, 22.521], [6.208, 1.082, 20.703], [8.024, 1.057, 17.093], [2.834, 3.431, 18.374], [7.958, 1.398, 22.52], [2.677, 8.78, 18.388], [0.942, 10.206, 18.836], [5.868, 3.458, 13.655], [9.382, 6.03, 16.696], [0.957, 9.093, 22.458], [0.952, 6.155, 17.175], [7.958, -0.032, 20.986], [6.212, 0.207, 17.3], [6.791, 2.858, 16.458], [6.177, 8.963, 18.345], [2.708, 2.547, 22.095], [5.589, 8.581, 12.121], [9.124, 3.345, 13.53], [8.87, 9.695, 14.408], [4.944, 0.6, 15.013], [4.508, 5.162, 15.527], [7.235, 6.444, 14.626], [5.948, 8.953, 13.661], [6.609, 2.465, 12.894], [3.543, 6.307, 10.84], [9.217, 6.314, 14.707], [6.59, 7.29, 12.198], [0.039, 2.988, 13.459], [7.992, 6.154, 17.763], [6.555, 5.429, 17.148], [7.966, 7.694, 18.242], [2.69, 4.993, 14.858], [6.666, 7.537, 13.747], [4.488, 7.706, 18.853], [2.632, 10.039, 16.843]]}, "run_times": ["melt and quench of 2 cells with the learned potential PET-MAD, 64 runs (163 atoms): 3,108 to 7,064 s each on 4 vCPUs (AMD EPYC).", "r²SCAN relaxation, 128 runs (163 atoms): 104 to 1,560 s each on 16 vCPUs (AMD EPYC, Intel Xeon).", "HSE06 single point, 4 runs (163 atoms): 369 to 661 s each on 16 vCPUs (AMD EPYC, Intel Xeon)."]}